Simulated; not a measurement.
{"formula": "PuPt4Au", "space_group": "F-43m", "property": "plasma frequency and Fermi velocity", "method": {"name": "r²SCAN", "program": "The DFT code and BoltzTraP2 26.3.1", "known_error": "In our tests on 28 metals, its plasma frequencies missed the measured ones by 13% in the median and were mostly too high, most of all in the magnets Fe and FeSn, at 1.7 and 2.6 times the measured."}, "notes": ["BoltzTraP2 interpolated the bands from 198 irreducible k-points. The sums over the Fermi surface are at 300 K, without spin–orbit coupling. The plasma frequency is Drude's, unscreened. All electrons are taken to have one mean free path λ, which isn't calculated. Correlations that make electrons heavier are left out.", "In reality an actinide's 5f bands are much changed by spin–orbit coupling and by correlation, which are left out, so these figures are only a rough guide wherever those bands reach the Fermi level.", "These are the figures of the magnetic order that is given, and can change much with that order.", "The remaining notes are on the crystal's structure and ground state.", "A partly filled 5f shell has several states in r²SCAN, and a calculation can end in one that is up to 0.1 eV per atom above the lowest, with another gap and another ranking of the magnetic orders. In our tests, r²SCAN's volumes for metals with moments on plutonium ran from 6% too small to 10% too large.", "The ground state's moments on plutonium are the spins alone, without the orbital moments that spin–orbit coupling brings. The real moments on plutonium, and their order, may be quite different, and in many such metals they vanish.", "DFT can miss strong correlation in the 5f bands of plutonium, so the real states at the Fermi level may be quite different.", "r²SCAN can give a metal moments that are too large, or that the real one lacks, and can choose the wrong order."], "caution": "The crystal's structure or ground state is in some doubt; see the notes after the results.", "values": {"plasma_frequency_eV": 3.65, "rms_fermi_velocity_1e5_m_per_s": 3.41, "resistivity_times_mean_free_path_1e-16_ohm_m2": 17.1, "spin_polarisation_of_current_percent": -52}, "structure": {"cell": {"a": 7.545}, "sites": [["Pu", "4a", 0, 0, 0], ["Pt", "16e", 0.6245, 0.6245, 0.6245], ["Au", "4c", 0.25, 0.25, 0.25]], "relaxed_in": "r²SCAN", "starting_structure": "a calculated one from the Alexandria database"}, "ground_state": {"method": "r²SCAN", "program": "dft", "energy_above_hull_meV_per_atom": 0, "magnetic_order": "ferromagnetic", "kind_of_order_is_decided_in_this_method": false}, "notes_on_the_results": {"notes": ["The mean plasma frequency is 1.78 eV for the majority spin and 3.19 eV for the minority spin, which add in squares. In these sums the two spins have 0.58 and 0.21 states per eV and atom, with root-mean-square velocities of 1.94 and 5.80 × 10⁵ m/s. With one relaxation time, the current's spin polarisation is 52%, in favour of the minority spin.", "The remaining notes are on the crystal's structure and ground state.", "A distortion to a lower symmetry shifts atoms by up to 0.06 Å, which is averaged out in the structure that is given.", "Spin–orbit coupling takes the ground state's density of states at the Fermi level from 0.78 to 0.52 per eV per atom. So large a change may come from a sharp peak, and is then unreliable."]}, "run_times": {"this_property": ["r²SCAN single point with band energies, 3 runs (6 atoms, 1,024 k-points, spin-polarised): from 50 s (bands at 85 k-points) to 83 s (bands at 320 k-points) on 16 vCPUs (Intel Xeon), summing to 3.3 min.", "BoltzTraP2, band interpolation and Boltzmann transport, 2 runs (6 atoms): 15 s (13 bands, 198 irreducible k-points) and 16 s (12 bands, 85 irreducible k-points) on 4 vCPUs (AMD EPYC).", "Together these used 54 vCPU-minutes."]}}